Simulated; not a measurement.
{"formula": "P2Te2O9", "space_group": "Cc", "property": "point defect", "of": {"defect": "O vacancy", "site": ["O", "4a", 0.0736, 0.0934, 0.1651]}, "method": {"name": "r²SCAN supercell at one k-point, searched from several starting structures in PBEsol, corrected for its size, and set against HSE06's band edges", "program": "VASP 6.6.1, with our DFT code for the band edges and the permittivity, and pydefect 0.10.1 for the correction", "known_error": "Seven anion vacancies' levels were 0.6 eV from measured ones on average; formation energies were 0.5 eV off for Schottky and Frenkel pairs, nearly all in halides, and a like calculation of neutral oxygen vacancies was 0.8 eV off."}, "notes": ["The remaining notes are on the crystal's structure and ground state.", "The gap in r²SCAN is typically 20 to 30% too narrow, by our tests.", "With spin–orbit coupling a gap in r²SCAN is usually too narrow, so it needn't be nearer the real one than the gap without."], "caution": "Some of these results are doubtful; see the notes after them.", "structure": {"cell": {"a": 5.373, "b": 13.675, "c": 9.606, "beta": 103.4}, "sites": [["P", "4a", 0, 0.0971, 0], ["P", "4a", 0.0588, 0.1832, 0.5913], ["Te", "4a", 0.0252, 0.4697, 0.0574], ["Te", "4a", 0.256, 0.2104, 0.2947], ["O", "4a", 0.0051, 0.2039, 0.9519], ["O", "4a", 0.0103, 0.1909, 0.4268], ["O", "4a", 0.0411, 0.2831, 0.6618], ["O", "4a", 0.0736, 0.0934, 0.1651], ["O", "4a", 0.1932, 0.0352, 0.9415], ["O", "4a", 0.2297, 0.4455, 0.4416], ["O", "4a", 0.3296, 0.1407, 0.6469], ["O", "4a", 0.3566, 0.3842, 0.1314], ["O", "4a", 0.4754, 0.1082, 0.3872]], "relaxed_in": "r²SCAN", "starting_structure": "a measured one from the Crystallography Open Database"}, "values": {"host_band_gap_eV": 5.07, "stable_charges": [2, 0, -1, -2], "transition_levels": [{"charges": "+2/0", "above_valence_band_eV": 2.78, "below_conduction_band_eV": 2.29}, {"charges": "0/-1", "above_valence_band_eV": 3.97, "below_conduction_band_eV": 1.1}, {"charges": "-1/-2", "above_valence_band_eV": 4.03, "below_conduction_band_eV": 1.04}], "formation_energy_with_fermi_level_at_valence_band_top_eV": {"+2": -3.26, "+1": -0.03, "0": 2.31, "-1": 6.28, "-2": 10.31}, "formation_energy_with_fermi_level_in_mid_gap_eV": 1.81, "growth_for_these_energies": {"favours_the_defect": "most", "chemical_potentials_from_elements_at_0_K_eV": {"O": -1.87}, "in_equilibrium_with": ["elemental Te", "solid P₂TeO₇ from our own calculations"]}, "opposite_growth": {"chemical_potentials_from_elements_at_0_K_eV": {"O": -1.1}, "in_equilibrium_with": ["O₂ gas at 1000 K and 1 bar"], "adds_to_formation_energy_eV": 0.77}, "unpaired_electrons": {"+2": 0, "0": 0, "-1": 1, "-2": 0}, "capture_of_a_carrier": {"charge_before": 1, "captures": "electron", "zero_phonon_line_eV": 2.73, "relaxation_energy_eV": 2.19, "mean_phonon_energy_meV": 32, "huang_rhys_factor": 68.8, "classical_barrier_to_nonradiative_capture_eV": 0.03, "emission_peak_if_radiative_eV": null, "emission_width_at_300_K_eV": null}}, "ground_state": {"method": "r²SCAN", "program": "our DFT code", "energy_above_hull_meV_per_atom": 0, "magnetic_order": "none"}, "notes_on_the_results": {"notes": ["Charges from +2 to −2 were calculated, in a supercell of 78 atoms whose images lie 10.6 Å apart. There, at one mean-value k-point, away from Γ, VASP relaxed twelve defect structures with PBEsol, and then, with r²SCAN, the best at each charge that the defect held. A relaxation stops, often at its first step in the second functional, once it is predicted to gain under 4 meV more in the first or 8 meV in the second, and that gain is counted. One that runs out of steps may have up to 50 meV left. The size correction (after Kumagai and Oba) uses a static permittivity of 12.9 to 19.0 by axis. Of three sites it is on the one that is lowest at a charge of +2, by 0.33 and 0.67 eV in PBEsol. Its other charges were started only there, and on another site its levels may differ. Of the nine sites that O has, only three were calculated.", "Aligned by the mean electrostatic potential, HSE06's valence-band top lies 0.60 eV below r²SCAN's, and its conduction-band bottom 0.32 eV above r²SCAN's, whose gap is 4.15 eV with the supercell's settings. These values leave out spin–orbit coupling, which narrows the ground state's gap by 0.14 eV. Unless it is said below, a deep level stays put while those edges move, so its depth changes by that edge's shift.", "The level (+2/0) takes more than one electron at once (negative U), and there the charge +1 lies 0.44 eV higher.", "At a charge of +2, one P atom nearby moves 1.2 Å away from the site, and then has 4 O at 1.49 to 1.65 Å. At a charge of 0, its nearest P (at first 1.54 Å away) moves about 0.2 Å inwards. At a charge of −1, with one unpaired electron and 54% of the atoms' spin on one Te, its nearest P (at first 1.54 Å away) moves about 0.15 Å inwards. At a charge of −2, its nearest P (at first 1.54 Å away) moves about 0.1 Å inwards.", "At a charge of +1 the defect can capture an electron from the conduction-band bottom, which frees 2.73 eV. The atoms then move, by 11.1 amu^½ Å in mass-weighted distance, and give 2.19 eV to phonons, so the emission peaks at 0.54 eV. Of that relaxation, 0.32 eV is the correction for the cell's size, mostly for the ions' polarisation beyond it. The motion and its forces are only those within the cell. By the forces that set off that motion, the phonons' mean energy is 32 meV, and so the Huang–Rhys factor is 69. That makes the band 0.62 eV wide at half its height in the cold, and 0.84 eV at 300 K. The two states' parabolas cross 0.03 eV up, which is the classical barrier to capture without light. Any error in HSE06's gap passes into these energies. This capture is at the level (+1/0), 2.34 eV above the valence-band top and 2.73 eV below the conduction-band bottom. That isn't among the levels above, since the state at a charge of +1 misses being stable by 0.44 eV where it comes nearest. In that state, with one unpaired electron and 66% of the atoms' spin on one Te, one P atom nearby moves 1.2 Å away from the site, and then has 4 O at 1.49 to 1.66 Å. Stiff modes rule the phonons' mean energy, so the Huang–Rhys factor is a lower bound. By these energies so much of what the capture frees goes to phonons that it would hardly give light, so its peak and width are only for information. The electron is taken from its band's edge, though by this method it first traps itself in this crystal, by 1.18 eV, which would lower the zero-phonon line by as much. In our tests in GaN, this method's emission peaks were 0.15 to 0.9 eV too low.", "O₂ is taken as no richer than at 1000 K and 1 bar, and all else is at 0 K. With the Fermi level less than 1.63 eV above the valence-band top its energy is below zero, so it would form until it had pushed the Fermi level back.", "By this method, the last electron at a charge of −1 and −2 is bound hardly more deeply, if at all, than one that traps itself in the perfect crystal, which gains 1.18 eV with its self-interaction avoided. So it may belong or pass to the host, and those charges may not be stable. The charge −1 is stable by only 0.03 eV, which is within this method's error, so it may not be stable at all. Only the nearest neighbours are listed, so longer bonds may be left out. HSE06 often makes so wide a gap too narrow, by a few tenths of an eV or, in the widest, by over 2 eV, so levels may lie further from one edge or both than is given, and one just inside the true gap may be missed. The edges' error also passes into the formation energies of charged states, and of those with a shallow or localised carrier."]}, "run_times": {"this_property": ["Our DFT code, r²SCAN single point (26 atoms, 30 k-points): 17 s on 4 vCPUs (AMD EPYC).", "Our DFT code, HSE06 single point with band energies (26 atoms, 20 k-points, bands at 2 k-points): 90 s on 16 vCPUs (AMD EPYC).", "Our DFT code, r²SCAN single point with band energies (26 atoms, 75 k-points, bands at 4 k-points): 15 s on 16 vCPUs (AMD EPYC).", "Our DFT code, r²SCAN DFPT Γ-point phonons, permittivity and Born charges with their ground state (26 atoms, 30 k-points, further k-points of its own for the field's response): 74 s on 16 vCPUs (AMD EPYC).", "pydefect, finite-size charge corrections, 15 runs: 1 to 4 s each on 4 vCPUs, summing to 30 s.", "Its runs, timed or not, include those on the perfect crystal, and any on an element, but not those behind its hull of competing phases."]}}